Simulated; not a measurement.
{"formula": "Ca3Mn2WO9", "space_group": "P2_1/c", "property": "band gap", "method": {"name": "HSE06, without phonons or spin–orbit coupling", "program": "dft", "known_error": "In our tests on 44 magnetic insulators of 3d metals, HSE06 missed the measured gap, mostly an edge of absorption, by 0.7 eV on average, and was usually too wide."}, "notes": ["The least direct gap is taken within one spin.", "HSE06's band edges were sought on its k-mesh, at points where the ground state's bands lie at or near their edges, and where its own levels pointed to a narrower gap. So a place that symmetry doesn't fix is usually taken from those bands, and is only rough.", "HSE06 can hold up moments and open a false gap in a compound that is really a metal, as many with one d electron or a mixed valence are.", "HSE06 with spin–orbit coupling isn't set up here for magnets.", "Spin–orbit coupling, which is left out, may change this gap.", "Coordinates of k are in the reciprocal axes of the conventional cell.", "The remaining notes are on the crystal's structure and ground state.", "r²SCAN+U can choose the wrong magnetic order, or give one to a crystal that really has none."], "caution": "The crystal's structure or ground state is in some doubt; see the notes after the results.", "values": {"band_gap_eV": 1.2, "gap_type": "indirect", "valence_top_at": "near k = (0.49, 0.26, −0.71)", "conduction_bottom_at": "near k = (0, 0, 0.33)", "least_direct_gap_eV": 1.74, "least_direct_gap_at": "Γ", "band_gap_with_spin_orbit_eV": null, "sizes_of_the_largest_moments_within_atomic_spheres_μB": {"Mn": 3.38}}, "structure": {"cell": {"a": 7.777, "b": 5.503, "c": 17.785, "beta": 115.52}, "sites": [["Ca", "4e", 0.0777, 0.0371, 0.8354], ["Ca", "4e", 0.2345, 0.5545, 0.0029], ["Ca", "4e", 0.3893, 0.06, 0.1543], ["Mn", "2a", 0, 0, 0], ["Mn", "2b", 0.5, 0, 0], ["Mn", "4e", 0.1654, 0.5108, 0.1666], ["W", "4e", 0.3356, 0.0085, 0.3323], ["O", "4e", 0.1111, 0.1936, 0.5739], ["O", "4e", 0.1304, 0.0288, 0.3627], ["O", "4e", 0.1312, 0.6988, 0.5973], ["O", "4e", 0.1907, 0.2106, 0.2367], ["O", "4e", 0.2128, 0.7206, 0.2651], ["O", "4e", 0.2351, 0.5228, 0.4765], ["O", "4e", 0.4445, 0.2048, 0.8951], ["O", "4e", 0.4655, 0.0219, 0.7025], ["O", "4e", 0.4786, 0.6864, 0.9268]], "relaxed_in": "r²SCAN+U (U = 1.7 eV on Mn and 3 eV on W)", "starting_structure": "a calculated one from the Materials Project"}, "ground_state": {"method": "r²SCAN+U", "program": "dft", "energy_above_hull_meV_per_atom": 21, "band_gap_eV": 0.05, "band_gap_with_spin_orbit_eV": 0.05, "magnetic_order": "ferromagnetic", "kind_of_order_is_decided_in_this_method": false}, "notes_on_the_results": {"notes": ["Both edges belong to the majority spin.", "The remaining notes are on the crystal's structure and ground state.", "The magnetic order is undecided, since the lowest states are too close to rank with confidence."]}, "run_times": {"this_property": ["HSE06 single point with band energies, 2 runs (60 atoms, 12 k-points, spin-polarised): 2.8 min (bands at 5 k-points) and 2.9 min (bands at 8 k-points) on 32 vCPUs (Intel Xeon)."]}}